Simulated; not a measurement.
{"formula": "LiCuIn2S4", "space_group": "I-4", "property": "effective masses", "method": {"name": "r²SCAN without spin–orbit coupling or phonons, as the bare bands' conductivity masses, averaged over each edge's carriers at 300 K", "program": "The DFT code and BoltzTraP2 26.3.1"}, "notes": ["A carrier's mass is the harmonic mean over directions.", "The distance to the next band is the least at one k-point, among the states within 0.1 eV of the edge.", "Spin–orbit coupling on its heavy atoms can change the masses markedly.", "Spin–orbit coupling splits a degenerate valence top, and can make the holes' density-of-states mass lighter.", "The remaining notes are on the crystal's structure and ground state.", "r²SCAN puts Cu's and Ag's filled d levels too high, so such a compound's gap is typically 0.6 to 1.1 eV too narrow, and can close."], "caution": "Some of these results are doubtful; see the notes after them.", "structure": {"cell": {"a": 5.59, "c": 11.224}, "sites": [["Li", "2a", 0, 0, 0], ["Cu", "2c", 0, 0.5, 0.25], ["In", "2b", 0, 0, 0.5], ["In", "2d", 0, 0.5, 0.75], ["S", "8g", 0.2323, 0.258, 0.1286]], "relaxed_in": "r²SCAN", "starting_structure": "a calculated one, made by putting other elements into a structure from the Materials Project or the Crystallography Open Database and relaxing it with the learned potential PET-OMat"}, "values": {"electron_mass_mₑ": 0.22, "electron_masses_by_direction_mₑ": {"in the ab plane": 0.21, "along c": 0.23}, "electron_density_of_states_mass_mₑ": 0.2, "effective_density_of_conduction_states_at_300_K_per_cm3": 2.3e+18, "conduction_bottom_at": "Γ", "distance_to_the_next_conduction_band_eV": 1.54, "hole_mass_mₑ": 1.5, "hole_masses_by_direction_mₑ": {"in the ab plane": 1.4, "along c": 1.8}, "hole_density_of_states_mass_mₑ": 4.2, "effective_density_of_valence_states_at_300_K_per_cm3": 2.1e+20, "valence_top_at": "Γ", "distance_to_the_next_valence_band_eV": 0.0}, "ground_state": {"method": "r²SCAN", "program": "dft", "energy_above_hull_meV_per_atom": 4, "magnetic_order": "none"}, "notes_on_the_results": {"notes": ["Two bands meet at the valence top, to within 5 meV.", "The gap of these bands, 1.15 eV, is well under HSE06's with spin–orbit coupling, 1.97, so a light band's mass is probably too light."], "on_the_method": {"known_error": "These bands' gap is far from HSE06's, which our tests don't cover, and a light band's mass can then be off by a factor of two or more."}}, "run_times": {"this_property": ["r²SCAN single point with band energies (8 atoms, 4×4×4 k-mesh, bands at 49 k-points): 16 s on 4 vCPUs (Intel Xeon).", "r²SCAN single point with band energies, 5 runs (8 atoms, 4×4×4 k-mesh): from 10 s (bands at 218 k-points) to 15 s (bands at 320 k-points) on 16 vCPUs (Intel Xeon), summing to 66 s.", "BoltzTraP2, band interpolation and Boltzmann transport (8 atoms, 4 bands, 785 irreducible k-points): 26 s on 4 vCPUs (Intel Xeon).", "Together these used 20 vCPU-minutes."]}}